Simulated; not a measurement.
{"formula": "LiTl2MgCl5", "space_group": "Cmc2_1", "property": "orbital make-up of the electronic states", "method": {"name": "r²SCAN+rVV10, with Löwdin's projections of the states", "program": "our DFT code", "known_error": "In our tests on 61 crystals, our DFT code and VASP agreed within 0.05 eV on a centre and 1 point on a share nine times in ten, but another choice of orbitals often changes a share by 10 to 60% of itself, and typically moves a centre by 0.1 eV, or by 0.3 for an early metal's d and 0.7 for a metal's p."}, "notes": ["Our DFT code projects the states on free atoms' orbitals, made orthogonal by Löwdin's method, and our own script averages over energy, so counts and shares are approximate.", "A shell's centre is the mean energy of the middle 80% of its filled states, over all its element's atoms, and its marks are the means around their 10% and 90% points. Its count includes its share of the bonds, so a formally empty shell has one too.", "Energies are from the valence-band top, and states are counted down to −17 eV. A shell may have gaps between its marks, so its centre is a mean and needn't be a level. Weight in a distant band can pull a mark far out, and the centre too.", "The shares of the highest filled and the lowest empty state are means over any states that are degenerate with them. Those within 0.3 eV can differ, since a flatter band nearby can outweigh that state.", "The rest of the states lies in shells that aren't named, such as most elements' outer s, or in no orbital, as between the atoms. Most metals' empty p shells aren't projected on, so their neighbours' counts and shares take in part of that weight.", "These states are calculated without spin–orbit coupling, which would split Tl 6p.", "The remaining notes are on the crystal's structure and ground state.", "Without spin–orbit coupling, the gap in r²SCAN+rVV10 of a halide of Tl or Pb is typically about 10% too narrow.", "With spin–orbit coupling a gap in r²SCAN+rVV10 is usually too narrow, so it needn't be nearer the real one than the gap without."], "values": {"filled_shells": {"Tl 6s": {"electrons_per_atom": 1.9, "centre_eV": -3.23, "lower_mark_eV": -5.0, "upper_mark_eV": -0.5}, "Tl 6p": {"electrons_per_atom": 0.8, "centre_eV": null, "lower_mark_eV": null, "upper_mark_eV": -1.6}, "Cl 3p": {"electrons_per_atom": 5.6, "centre_eV": -2.39, "lower_mark_eV": -4.0, "upper_mark_eV": -1.3}}, "shares_within_0.3_eV_of_the_valence_band_top_percent": {"Cl 3p": 62, "Tl 6s": 35, "Tl 6p": 2, "the rest": 1}, "shares_within_0.3_eV_of_the_conduction_band_bottom_percent": {"Tl 6p": 81, "Cl 3p": 8, "Tl 6s": 1, "the rest": 11}, "shares_of_the_highest_filled_state_percent": {"Cl 3p": 62, "Tl 6s": 35, "Tl 6p": 2, "the rest": 1}, "shares_of_the_lowest_empty_state_percent": {"Tl 6p": 82, "Cl 3p": 7, "the rest": 11}}, "structure": {"cell": {"a": 3.846, "b": 17.922, "c": 13.152}, "sites": [["Li", "4a", 0, 0.0601, 0], ["Tl", "4a", 0, 0.3673, 0.1404], ["Tl", "4a", 0, 0.396, 0.7699], ["Mg", "4a", 0, 0.2911, 0.4285], ["Cl", "4a", 0, -0.0008, 0.1521], ["Cl", "4a", 0, 0.155, 0.4507], ["Cl", "4a", 0, 0.1897, 0.0571], ["Cl", "4a", 0, 0.2196, 0.8033], ["Cl", "4a", 0, 0.4317, 0.4005]], "relaxed_in": "r²SCAN+rVV10", "starting_structure": "a calculated one from the Alexandria database"}, "ground_state": {"method": "r²SCAN+rVV10", "program": "our DFT code", "energy_above_hull_meV_per_atom": 29, "magnetic_order": "none"}, "notes_on_the_results": {"notes": ["Part of Tl 6p lies far down, among the s bands, which pull its lower mark down to −14.6 eV, and can pull its centre too, which comes out at −5.20 eV, so neither is given as a value."]}, "run_times": {"this_property": ["Our DFT code, r²SCAN+rVV10 single point with density of states (18 atoms, 147 k-points, 1,125-point k-mesh for the density of states): 86 s on 16 vCPUs (AMD EPYC)."]}}